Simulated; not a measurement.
{"formula": "Rb2ClF6", "space_group": "I4/mmm", "property": "altermagnetism and spin splitting", "method": {"name": "r²SCAN", "program": "dft", "known_error": "Its classing of a given order agreed with a second analysis for all 137 antiferromagnets in our tests, so it is as sure as the calculated order and structure."}, "notes": ["These values belong to the calculated collinear order, which may well not be the real one, and another order would have others.", "The remaining notes are on the crystal's structure and ground state.", "r²SCAN can choose the wrong magnetic order, or give one to a crystal that really has none."], "caution": "The crystal's structure or ground state is in some doubt; see the notes after the results.", "structure": {"cell": {"a": 5.73, "c": 9.629}, "sites": [["Rb", "4d", 0, 0.5, 0.25], ["Cl", "2a", 0, 0, 0], ["F", "4e", 0, 0, 0.242], ["F", "8h", 0.2212, 0.2212, 0]], "relaxed_in": "r²SCAN", "starting_structure": "a calculated one from the Alexandria database"}, "values": {"is_altermagnet": false, "largest_spin_moment_within_a_sphere_μB": 0.29}, "ground_state": {"method": "r²SCAN", "program": "dft", "energy_above_hull_meV_per_atom": 32, "magnetic_order": "antiferromagnetic", "kind_of_order_is_decided_in_this_method": false}, "notes_on_the_results": {"notes": ["In the calculated order, spins are parallel out to 2.33 Å, and opposed in all of the F1–F1 pairs at 4.05 Å and in none at 4.66 Å. An element's sites are numbered as they come in the structure. The real crystal's pattern can be another.", "It isn't an altermagnet, since a translation takes one spin's atoms to the other's, which makes the two spins' bands the same at every k-point. None of the orders that were searched is one.", "The remaining notes are on the crystal's structure and ground state.", "The magnetic order is undecided, since the lowest states are too close to rank with confidence.", "The gap depends on the order: in r²SCAN and on the same k-points, another state, with a net moment of 1.0 μB per formula unit, has a gap that is 0.19 eV narrower.", "Where a spin is spread over several atoms, as here, the gap in r²SCAN was typically about half of HSE06's in our tests."]}}